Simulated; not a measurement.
{"formula": "ZnSn2Br6", "space_group": "C2/c", "property": "Mössbauer parameters", "of": {"nucleus": "119Sn"}, "method": {"name": "r²SCAN+rVV10", "program": "dft", "known_error": "In our tests its isomer shifts missed 27 measured ones by 0.12 mm/s on average, and its splittings were typically a quarter off, and too large for tin(II)."}, "notes": ["The parameters are for atoms at rest. Velocities are for the γ ray of 23.87 keV. The splitting has the sign of eQVzz, for the excited level's tabulated quadrupole moment Q of −132 mb (Stone, IAEA, INDC(NDS)-0833, 2021).", "The isomer shift is against CaSnO₃ or SnO₂, from the density at the nucleus by a straight line that is fitted to the measured shifts of 27 sites. How well it ranks similar crystals hasn't been tested.", "Spin–orbit coupling is left out, which can move the gradients at and beside Sn. In our tests it moved some heavy elements' by next to nothing, and Bi's in Bi₂Se₃ by over half.", "The remaining notes are on the crystal's structure and ground state.", "The gap of a halide in r²SCAN+rVV10 is typically 25 to 35% too narrow, by our tests."], "caution": "The crystal's structure or ground state is in some doubt; see the notes after the results.", "values": {"sites": {"Sn": {"isomer_shift_mm_per_s": 3.82, "quadrupole_splitting_mm_per_s": 0.73, "Vzz_1e21_V_per_m2": -8.8, "asymmetry": 0.15, "Vzz_axis": "at 41° to its shortest bond (to Br)"}}}, "structure": {"cell": {"a": 12.884, "b": 17.904, "c": 6.058, "beta": 122.34}, "sites": [["Zn", "4e", 0, 0.1789, 0.25], ["Sn", "8f", 0.1374, 0.4012, 0.1232], ["Br", "8f", 0.1108, 0.0947, 0.6221], ["Br", "8f", 0.1284, 0.2455, 0.1392], ["Br", "8f", 0.1584, 0.4193, 0.5906]], "relaxed_in": "r²SCAN+rVV10", "starting_structure": "a calculated one from the Alexandria database"}, "ground_state": {"method": "r²SCAN+rVV10", "program": "dft", "energy_above_hull_meV_per_atom": 52, "magnetic_order": "none"}, "notes_on_the_results": {"notes": ["By Löwdin's projections, Sn's valence shell holds 1.90 s and 1.54 p electrons, of which the p orbital along the axis of Vzz holds 0.58 electrons, and the two across it 0.48 each on average. These counts move charge from anions to cations, so they compare only between sites with like neighbours, and to about 0.03 electron. In our tests an imbalance of under 0.2 electron followed the gradient poorly. In a few test crystals an s electron was worth about +3.6 mm/s of shift, and a p electron −0.4.", "The remaining notes are on the crystal's structure and ground state.", "The crystal's relaxation moved far from the starting structure."]}, "run_times": {"this_property": ["r²SCAN+rVV10 single point with electric field gradients (18 atoms, 72 k-points): 19 s on 16 vCPUs (Intel Xeon).", "r²SCAN+rVV10 single point (18 atoms, 72 k-points): 37 s on 16 vCPUs (Intel Xeon).", "Together these used 15 vCPU-minutes."]}}